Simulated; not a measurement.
{"formula": "KTa5O13", "space_group": "Pbcm", "property": "spin–orbit splittings at the band edges", "method": {"name": "r²SCAN with spin–orbit coupling", "program": "dft", "known_error": "In our tests on 11 semiconductors with no atom heavier than tellurium, r²SCAN's split-off energies were typically 5% under the measured ones (in Carrier and Wei, arXiv:cond-mat/0403409), while its gaps are usually too narrow, and its spin splittings have had only one test against measurement (Sakano et al., arXiv:1205.3005)."}, "notes": ["The bands, and so the gap, were made self-consistent with spin–orbit coupling, with no atom moved.", "The crystal has an inversion, which with time reversal keeps every level twofold, so no band's spins are split.", "Coordinates of k are in the reciprocal axes of the conventional cell.", "The remaining notes are on the crystal's structure and ground state.", "In a wide-gap oxide of Ti, V, Nb, Ta, Mo or W, the gap in r²SCAN is typically 0 to 15% below the measured edge of absorption, by our tests."], "structure": {"cell": {"a": 5.668, "b": 10.733, "c": 16.846}, "sites": [["K", "4d", 0.2042, 0.1741, 0.25], ["Ta", "4c", 0.3337, 0.25, 0], ["Ta", "8e", 0.1616, 0.5632, 0.0762], ["Ta", "8e", 0.3445, 0.6336, 0.637], ["O", "4d", 0.3672, 0.8461, 0.25], ["O", "8e", 0.0892, 0.5165, 0.6372], ["O", "8e", 0.1289, 0.106, 0.5036], ["O", "8e", 0.1314, 0.7185, 0.1259], ["O", "8e", 0.3621, 0.625, 0.5127], ["O", "8e", 0.4002, 0.2471, 0.1115], ["O", "8e", 0.4089, 0.0041, 0.6355]], "relaxed_in": "r²SCAN", "starting_structure": "a measured one from the Crystallography Open Database"}, "values": {"r²SCAN_gap_without_the_coupling_eV": 3.74, "r²SCAN_gap_with_the_coupling_eV": 3.7, "valence_top_at": "Γ", "conduction_bottom_at": "zone-boundary point k = (0.5, 0, 0)", "valence_spin_splitting_meV": 0, "valence_spin_splitting_coefficient_α_eV_Å": 0, "conduction_spin_splitting_meV": 0, "conduction_spin_splitting_coefficient_α_eV_Å": 0}, "ground_state": {"method": "r²SCAN", "program": "dft", "energy_above_hull_meV_per_atom": 0, "magnetic_order": "none"}, "notes_on_the_results": {"notes": ["Without the coupling, neither edge is a threefold level that lies clear of the other bands, so no split-off energy is given."]}, "run_times": {"this_property": ["r²SCAN+SOC single point with band energies (76 atoms, 12 k-points, with a search for the band edges over many further k-points): 2.2 min on 16 vCPUs (AMD EPYC)."]}}